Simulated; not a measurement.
{"compound": "Ga2(dmap)2(Me)4", "formula": "C14H36Ga2N2O2", "g_per_mol": 403.9, "ligands_with_charges_guessed_from_their_bond_lengths": {"dmap": "CN(C)CC(C)[O-], bound by 1 N and 1 O to 2 metal atoms in the start", "Me": "[CH3-], bound by 1 C in the start"}, "crystal": "This packing is hypothetical. The start is the measured structure of In2(dmap)2(Me)4 (at 150 K, Basharat et al., 2007, doi:10.1021/ic701372b; COD 4339027), with its In replaced by Ga. A real crystal of the compound, if there is one, may pack or join in another way, which would probably make it less volatile. Some of its sites were disordered, and only one of each was kept. As it's used here, it's in P2_1/c and is made of molecules, with 4 C14H36Ga2N2O2 in a primitive cell.", "method": "Plane-wave PAW DFT in VASP 6.6.1, at 520 eV, without spin–orbit coupling. rev-vdW-DF2 relaxed the crystal, with its cell and in its starting symmetry unless a mode at Γ proved clearly unstable, and the free molecule. r²SCAN-D4, r²SCAN+rVV10 and, in all but the dearest crystals, PBE0-D4 are single points on those structures. The compound is taken to stay this crystal and to evaporate whole: melting, other crystal forms, the loss of a ligand and decomposition weren't calculated, so a value doesn't show that it can be sublimed. Each molecule is in a cube that keeps it over 9 Å from its images, with a dipole correction. The crystal's k-mesh is 2×1×1 for its energies, in a primitive cell of 7.8×15.3×16.5 Å, and repeats over at least 10.5 Å for its relaxation. PBE0's exact exchange is cut off at 7 Å in both phases. No other size of molecule was tried in the vapour. Its vibrations weren't calculated, so it has no vapour pressure, and the crystal's stability is untested.", "known_errors": ["In a check against measurements, rev-vdW-DF2 met our marks for enthalpies and temperatures, but missed our mark for changes between like compounds. They're mostly halides, carbonyls, cyclopentadienyls and β-diketonates, with no amide or alkoxide. Some vibrations, single points and gases' shapes were redone after its first scores.", "On 69 measured crystals the enthalpy's mean error was 13% in rev-vdW-DF2, 13% in r²SCAN-D4, 19% in r²SCAN+rVV10 and 11% in PBE0-D4, with biases of +8%, +3%, +17% and +3%. Part of that is the measurements', as two of one compound differ by 13% on average, in the 39 that have several. In rev-vdW-DF2 the change between 92 like pairs was off by 14 kJ/mol (81% of its mean size), with the right sign in 40 of the 53 changes of 10 kJ/mol or more.", "On 29, the kelvins at which a measured pressure is reached were off by 8%, 12%, 8% and 12%, in that order of methods, and the pressures by a mean 1.0, 1.6, 1.0 and 1.7 powers of ten. For the 16 metal-organics, hypothetical packings included, log10 of the calculated pressure over the measured one averaged +1.2, +1.9, +0.1 and +2.4, and 9 M(acac)3's entropies of sublimation were 12 to 20% too high, which r²SCAN+rVV10's high enthalpies offset.", "Hypothetical packings were off by 24% in 25 enthalpies and 15% in 6 temperatures, in rev-vdW-DF2. The worst temperature, ZrBr4's, was off by -44%.", "A second DFT program, our DFT code, repeated 44 early crystals' static energies on the same structures. It differed by a mean 1.5% in r²SCAN+rVV10, but was always lower in rev-vdW-DF2: by 4 to 7% for compounds with carbon, and by up to 18% for halides.", "In small crystals, 680 eV (six tested) or finer grids (five) moved the static energies by 0.6% at most. Another 3 Å on the least vacuum and the mesh's least repeat (eleven) moved them by up to 0.3%, or 2% in SbI3. A larger cell for the vibrations moved six crystals' entropies by up to 1.6%, and their lowest optical modes by up to 7%, but in 39 whose first cell had forces of over 0.04 eV/Å it moved the entropy by up to 6%, and in 17 of those a low mode by 10 to 58%. ", "For a random 30 early molecules of over 35 atoms, a longer search of the gas's shapes, from another seed, gained at most 0.6 kJ/mol (0.3% of the static energy). "], "spin": {"net_unpaired_electrons": "0", "about": "No other spin of the crystal's own molecule was calculated. The monomer's spin was chosen separately."}, "sublimation": [{"change": "Ga2(dmap)2(Me)4, crystal → Ga2(dmap)2(Me)4, gas", "static_energy_kJ_per_mol": {"rev-vdW-DF2": 118.4, "r²SCAN-D4": 111.0, "r²SCAN+rVV10": 124.3, "PBE0-D4": 105.7, "range": "18.6 kJ/mol, 16% of their mean size"}, "enthalpy_at_298_K_kJ_per_mol_guessed_as_2RT_less": {"rev-vdW-DF2": 113.4, "r²SCAN-D4": 106.0, "r²SCAN+rVV10": 119.3, "PBE0-D4": 100.8, "range": "18.5 kJ/mol, 17% of their mean size"}}, {"change": "1/2 Ga2(dmap)2(Me)4, crystal → GaC7H18NO (the monomer), gas", "static_energy_kJ_per_mol": {"rev-vdW-DF2": 102.3, "r²SCAN-D4": 103.8, "r²SCAN+rVV10": 111.9, "PBE0-D4": 101.4, "range": "10.5 kJ/mol, 10% of their mean size"}, "enthalpy_at_298_K_kJ_per_mol_guessed_as_2RT_less": {"rev-vdW-DF2": 97.4, "r²SCAN-D4": 98.8, "r²SCAN+rVV10": 106.9, "PBE0-D4": 96.4, "range": "10.5 kJ/mol, 11% of their mean size"}}], "parts_of_the_first_static_energy_kJ_per_mol": {"parting_the_rigid_molecules_in_rev-vdW-DF2": 120.7, "their_relaxing_in_the_gas_in_rev-vdW-DF2": -2.3, "the_D4_term_of_r²SCAN-D4": 76.2, "the_D4_term_of_PBE0-D4": 118.6}, "in_rev-vdW-DF2": {"mean_bonds_Å": {"relaxed_crystal": {"Ga–O": 2.034, "Ga–C": 1.984, "Ga–N": 2.532}, "gas": {"Ga–O": 2.023, "Ga–C": 1.979, "Ga–N": 2.605}}, "crystal": {"density_g_per_cm3": 1.382, "short_contacts_between_molecules_Å": {"H···H": 2.13, "C···H": 2.73, "C···C": 3.73, "Ga···C": 4.28}, "space_group": "P2_1/c", "hall_symbol": "-P 2ybc", "cell_Å_and_degrees": [15.252, 7.791, 20.985, 90.0, 128.903, 90.0], "fractional_sites": "Ga 0.9422 0.5357 0.0426; Ga 0.5952 0.0023 0.5977; O 0.0603 0.6246 0.0407; O 0.4615 0.8732 0.5111; N 0.0318 0.7657 0.1491; N 0.5690 0.7829 0.6757; C 0.2062 0.8289 0.0786; C 0.1471 0.7311 0.1047; C 0.9506 0.8793 0.1435; C 0.1098 0.6967 0.2326; C 0.0941 0.8572 0.1275; C 0.7961 0.6568 0.9649; C 0.9828 0.3563 0.1240; C 0.3227 0.6446 0.4593; C 0.4021 0.7700 0.5285; C 0.6722 0.6898 0.7393; C 0.5194 0.8579 0.7107; C 0.4884 0.6693 0.6068; C 0.7336 0.8898 0.6284; C 0.5741 0.1941 0.6488; H 0.2420 0.7401 0.0597; H 0.2753 0.9080 0.1294; H 0.1462 0.9143 0.0267; H 0.2110 0.6516 0.1591; H 0.9932 0.9904 0.1857; H 0.9041 0.8072 0.1589; H 0.8901 0.9282 0.0807; H 0.1592 0.8018 0.2772; H 0.1684 0.6046 0.2375; H 0.0620 0.6304 0.2482; H 0.1590 0.9435 0.1781; H 0.0338 0.9377 0.0732; H 0.8080 0.7758 0.9428; H 0.7565 0.6898 0.9927; H 0.7371 0.5751 0.9111; H 0.0715 0.3169 0.1592; H 0.9301 0.2425 0.0917; H 0.9696 0.3987 0.1675; H 0.2578 0.7128 0.4022; H 0.2800 0.5632 0.4753; H 0.3703 0.5602 0.4485; H 0.3516 0.8541 0.5374; H 0.6551 0.5827 0.7652; H 0.7327 0.7777 0.7898; H 0.7106 0.6370 0.7135; H 0.4948 0.7569 0.7343; H 0.4446 0.9346 0.6646; H 0.5810 0.9428 0.7620; H 0.4461 0.5823 0.6221; H 0.5357 0.5880 0.5946; H 0.7106 0.7635 0.5979; H 0.7981 0.8700 0.6948; H 0.7715 0.9660 0.6069; H 0.4841 0.2123 0.6189; H 0.6053 0.3132 0.6411; H 0.6202 0.1745 0.7148"}, "gas": {"Ga2(dmap)2(Me)4": {"search": "The learned potential OrbMol-v2 relaxed 24 shaken starts, with any groups turned, and no other isomer tried. DFT relaxed the shape that it has in the crystal's start, and the potential's lowest. They ended within 0.3 kJ/mol.", "ligand_atoms_at_bonding_distance": "Ga has 2 C and 1 N and 2 O (×2)", "dipole_D": 0.0, "structure_Å": "Ga -0.010 1.433 0.703; Ga 0.010 -1.433 -0.703; O 1.210 -0.041 0.294; O -1.210 0.041 -0.294; N 2.250 2.101 1.813; N -2.250 -2.101 -1.813; C 3.329 -1.234 0.311; C -3.329 1.234 -0.311; C 2.411 -0.242 1.019; C -2.411 0.242 -1.019; C 2.669 3.468 1.499; C 2.234 1.908 3.265; C -2.669 -3.468 -1.499; C -2.234 -1.908 -3.265; C 3.111 1.111 1.156; C -3.111 -1.111 -1.156; C 0.118 2.874 -0.649; C -0.886 1.363 2.476; C 0.886 -1.363 -2.476; C -0.118 -2.874 0.649; H 4.243 -1.401 0.902; H 3.617 -0.850 -0.681; H 2.830 -2.204 0.174; H -2.830 2.204 -0.174; H -4.243 1.401 -0.902; H -3.617 0.850 0.681; H 2.178 -0.643 2.030; H -2.178 0.643 -2.030; H 1.963 4.181 1.951; H 2.667 3.618 0.412; H 3.686 3.688 1.890; H 1.554 2.635 3.728; H 3.248 2.044 3.699; H 1.877 0.901 3.515; H -3.686 -3.688 -1.890; H -1.963 -4.181 -1.951; H -2.667 -3.618 -0.412; H -3.248 -2.044 -3.699; H -1.877 -0.901 -3.515; H -1.554 -2.635 -3.728; H 4.079 1.001 1.694; H 3.327 1.471 0.136; H -4.079 -1.001 -1.694; H -3.327 -1.471 -0.136; H 1.025 2.736 -1.258; H 0.150 3.877 -0.198; H -0.746 2.837 -1.331; H -0.685 2.255 3.086; H -0.554 0.476 3.038; H -1.973 1.280 2.339; H 0.554 -0.476 -3.038; H 1.973 -1.280 -2.339; H 0.685 -2.255 -3.086; H -1.025 -2.736 1.258; H -0.150 -3.877 0.198; H 0.746 -2.837 1.331"}, "GaC7H18NO (the monomer)": {"search": "The learned potential OrbMol-v2 relaxed 32 shaken starts, with its groups turned and its ligands swung about the metal. DFT relaxed the shape that it has in the crystal's start, and the potential's lowest. They ended within 0.3 kJ/mol.", "net_unpaired_electrons": 0, "ligand_atoms_at_bonding_distance": "Ga has 2 C and 1 N and 1 O", "dipole_D": 4.59, "structure_Å": "Ga 0.108 -0.122 -0.986; O -1.216 0.983 -0.243; N 0.678 -0.555 1.092; C -2.303 1.746 1.761; C -1.008 1.264 1.117; C 0.849 -1.996 1.351; C 1.909 0.168 1.463; C -0.501 -0.007 1.817; C -0.649 -1.793 -1.721; C 1.645 0.848 -1.770; H -2.659 2.645 1.239; H -2.160 1.993 2.826; H -3.079 0.969 1.672; H -0.242 2.068 1.248; H 1.036 -2.185 2.425; H 1.705 -2.373 0.772; H -0.053 -2.536 1.039; H 2.143 0.009 2.532; H 1.782 1.242 1.279; H 2.746 -0.193 0.851; H -0.245 0.164 2.881; H -1.303 -0.762 1.762; H -1.457 -2.181 -1.083; H 0.115 -2.577 -1.843; H -1.079 -1.593 -2.715; H 1.863 1.780 -1.230; H 1.408 1.113 -2.812; H 2.558 0.232 -1.789"}}}, "run_times": ["r²SCAN single point on a molecule, to choose its spin, in VASP, 2 runs (28 to 56 atoms): 54 to 73 s each on 16 vCPUs (AMD EPYC).", "rev-vdW-DF2 relaxation of a crystal and its cell in VASP (224 atoms): 1,549 s on 32 vCPUs (AMD EPYC).", "single points on a crystal, up to r²SCAN+rVV10, in VASP (224 atoms): 666 s on 32 vCPUs (AMD EPYC).", "single points on a crystal, up to PBE0, in VASP (224 atoms): 2,352 s on 32 vCPUs (AMD EPYC).", "rev-vdW-DF2 single point on a molecule in its crystal's shape, in VASP, 2 runs (56 atoms): 144 to 178 s each on 16 vCPUs (AMD EPYC).", "a search of a molecule's shapes, with the learned potential OrbMol-v2, 3 runs (28 to 56 atoms): 61 to 148 s each on 8 vCPUs (AMD EPYC, Intel Xeon).", "rev-vdW-DF2 relaxation of a molecule in VASP, 4 runs (28 to 56 atoms): 372 to 1,153 s each on 16 vCPUs (AMD EPYC, Intel Xeon).", "single points on a molecule, up to r²SCAN+rVV10, in VASP, 2 runs (28 to 56 atoms): 244 to 615 s each on 16 vCPUs (AMD EPYC).", "single points on a molecule, up to PBE0, in VASP, 2 runs (28 to 56 atoms): 120 to 275 s each on 16 vCPUs (AMD EPYC)."]}